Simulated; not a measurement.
{"series": "on hydroxylated monoclinic HfO₂(-111), with 2.3 terminal OH, 2.3 bridging OH and 2.3 H₂O per nm²: a precursor of Al binds at O–H and loses Me as CH₄", "what_changes": "the rest of the precursor", "about": "These values are gathered from the members' own records, and the series may have further members that aren't given here. A pair of members is compared in the methods that have both. The methods disagree on it if two put it in opposite orders, each by more than any stated margin, and it's otherwise too close to tell if one is within that margin. Signs are counted likewise. A percentage is null where the mean size is within the margin. Agreement between methods doesn't show that they're right.", "quantities": [{"quantity": "the barrier from the lowest earlier minimum on the surface to the saddle, in eV", "methods_and_checks": ["Plane-wave PAW DFT on slabs in the DFT code, with no zero-point terms. A learned potential proposed the structures, r²SCAN+rVV10 converged them, and any other method is a single point on those. This sort of step missed our check against measurements. Against 4 measured apparent activation energies, of silanes with silica's OH and of water with Al–CH₃, with zero-point terms added, r²SCAN+rVV10 was off by 0.27 eV on average (31% of their mean size), and too low in 2. On the same structures the error was 0.26 eV (30%) in HSE06-D3(BJ), 0.28 eV (33%) in rev-vdW-DF2, 0.48 eV (56%) in RPBE. Of 5 differences over 0.3 eV between those cases, r²SCAN+rVV10 had the right sign in 3, and was off by 0.45 eV (55%) on average. One reference was measured in supercritical CO₂, and one is our slope through two measured rates. No barrier of a metal precursor, or on a nitride, was checked. As a rough test of energies, one molecule's ligand exchanges in r²SCAN+rVV10 released this share of a whole cycle's measured heat, which includes the film's condensation: 72% for Al₂O₃. RPBE has no dispersion term, so can put a state that dispersion binds, as it does a large adsorbed molecule, far too high. The methods' agreement is therefore also counted without it."], "members": [{"member": "AlMe₂(OiPr) monomer", "note": "Its own record lists a doubt.", "r²SCAN+rVV10": 0.65, "HSE06-D3(BJ)": 0.67, "rev-vdW-DF2": 0.6, "RPBE": 0.73, "ωB97M-V": 0.84}, {"member": "AlMe₃ monomer", "note": "Its own record lists a doubt.", "r²SCAN+rVV10": 0.52, "HSE06-D3(BJ)": 0.52, "rev-vdW-DF2": 0.43, "RPBE": 0.23, "ωB97M-V": 0.65}], "agreement": {"margin": 0.03, "all methods but RPBE": {"on_each_member's_sign": {"agree": 2, "disagree": 0}, "on_each_pair's_order": {"agree": 1, "disagree": 0}}, "all methods": {"on_each_member's_sign": {"agree": 2, "disagree": 0}, "on_each_pair's_order": {"agree": 1, "disagree": 0}}, "HSE06-D3(BJ) against r²SCAN+rVV10": {"on_each_member's_sign": {"agree": 2, "disagree": 0}, "on_each_pair's_order": {"agree": 1, "disagree": 0}, "mean_difference": 0.01, "mean_absolute_difference_as_percent_of_the_mean_size": 1.7, "mean_absolute_difference_in_changes_between_members_as_percent_of_their_mean_size": 15.4}, "rev-vdW-DF2 against r²SCAN+rVV10": {"on_each_member's_sign": {"agree": 2, "disagree": 0}, "on_each_pair's_order": {"agree": 1, "disagree": 0}, "mean_difference": -0.07, "mean_absolute_difference_as_percent_of_the_mean_size": 12.0, "mean_absolute_difference_in_changes_between_members_as_percent_of_their_mean_size": 30.8}, "ωB97M-V against r²SCAN+rVV10": {"on_each_member's_sign": {"agree": 2, "disagree": 0}, "on_each_pair's_order": {"agree": 1, "disagree": 0}, "mean_difference": 0.16, "mean_absolute_difference_as_percent_of_the_mean_size": 27.4, "mean_absolute_difference_in_changes_between_members_as_percent_of_their_mean_size": 46.2}, "RPBE against r²SCAN+rVV10": {"on_each_member's_sign": {"agree": 2, "disagree": 0}, "on_each_pair's_order": {"agree": 1, "disagree": 0}, "mean_difference": -0.105, "mean_absolute_difference_as_percent_of_the_mean_size": 31.6, "mean_absolute_difference_in_changes_between_members_as_percent_of_their_mean_size": 284.6}}}, {"quantity": "the largest rise on the whole way from the reactants to the products, any desorption included, in eV", "methods_and_checks": ["Plane-wave PAW DFT on slabs in the DFT code, with no zero-point terms. A learned potential proposed the structures, r²SCAN+rVV10 converged them, and any other method is a single point on those. This sort of step missed our check against measurements. Against 4 measured apparent activation energies, of silanes with silica's OH and of water with Al–CH₃, with zero-point terms added, r²SCAN+rVV10 was off by 0.27 eV on average (31% of their mean size), and too low in 2. On the same structures the error was 0.26 eV (30%) in HSE06-D3(BJ), 0.28 eV (33%) in rev-vdW-DF2, 0.48 eV (56%) in RPBE. Of 5 differences over 0.3 eV between those cases, r²SCAN+rVV10 had the right sign in 3, and was off by 0.45 eV (55%) on average. One reference was measured in supercritical CO₂, and one is our slope through two measured rates. No barrier of a metal precursor, or on a nitride, was checked. As a rough test of energies, one molecule's ligand exchanges in r²SCAN+rVV10 released this share of a whole cycle's measured heat, which includes the film's condensation: 72% for Al₂O₃. RPBE has no dispersion term, so can put a state that dispersion binds, as it does a large adsorbed molecule, far too high. The methods' agreement is therefore also counted without it."], "members": [{"member": "AlMe₂(OiPr) monomer", "note": "Its own record lists a doubt.", "r²SCAN+rVV10": 0.65, "HSE06-D3(BJ)": 0.67, "rev-vdW-DF2": 0.6, "RPBE": 0.73, "ωB97M-V": 0.84}, {"member": "AlMe₃ monomer", "note": "Its own record lists a doubt.", "r²SCAN+rVV10": 0.52, "HSE06-D3(BJ)": 0.52, "rev-vdW-DF2": 0.43, "RPBE": 0.23, "ωB97M-V": 0.65}], "agreement": {"margin": 0.03, "all methods but RPBE": {"on_each_member's_sign": {"agree": 2, "disagree": 0}, "on_each_pair's_order": {"agree": 1, "disagree": 0}}, "all methods": {"on_each_member's_sign": {"agree": 2, "disagree": 0}, "on_each_pair's_order": {"agree": 1, "disagree": 0}}, "HSE06-D3(BJ) against r²SCAN+rVV10": {"on_each_member's_sign": {"agree": 2, "disagree": 0}, "on_each_pair's_order": {"agree": 1, "disagree": 0}, "mean_difference": 0.01, "mean_absolute_difference_as_percent_of_the_mean_size": 1.7, "mean_absolute_difference_in_changes_between_members_as_percent_of_their_mean_size": 15.4}, "rev-vdW-DF2 against r²SCAN+rVV10": {"on_each_member's_sign": {"agree": 2, "disagree": 0}, "on_each_pair's_order": {"agree": 1, "disagree": 0}, "mean_difference": -0.07, "mean_absolute_difference_as_percent_of_the_mean_size": 12.0, "mean_absolute_difference_in_changes_between_members_as_percent_of_their_mean_size": 30.8}, "ωB97M-V against r²SCAN+rVV10": {"on_each_member's_sign": {"agree": 2, "disagree": 0}, "on_each_pair's_order": {"agree": 1, "disagree": 0}, "mean_difference": 0.16, "mean_absolute_difference_as_percent_of_the_mean_size": 27.4, "mean_absolute_difference_in_changes_between_members_as_percent_of_their_mean_size": 46.2}, "RPBE against r²SCAN+rVV10": {"on_each_member's_sign": {"agree": 2, "disagree": 0}, "on_each_pair's_order": {"agree": 1, "disagree": 0}, "mean_difference": -0.105, "mean_absolute_difference_as_percent_of_the_mean_size": 31.6, "mean_absolute_difference_in_changes_between_members_as_percent_of_their_mean_size": 284.6}}}, {"quantity": "the saddle's energy from the gas, in eV", "methods_and_checks": ["Plane-wave PAW DFT on slabs in the DFT code, with no zero-point terms. A learned potential proposed the structures, r²SCAN+rVV10 converged them, and any other method is a single point on those. This sort of step missed our check against measurements. Against 4 measured apparent activation energies, of silanes with silica's OH and of water with Al–CH₃, with zero-point terms added, r²SCAN+rVV10 was off by 0.27 eV on average (31% of their mean size), and too low in 2. On the same structures the error was 0.26 eV (30%) in HSE06-D3(BJ), 0.28 eV (33%) in rev-vdW-DF2, 0.48 eV (56%) in RPBE. Of 5 differences over 0.3 eV between those cases, r²SCAN+rVV10 had the right sign in 3, and was off by 0.45 eV (55%) on average. One reference was measured in supercritical CO₂, and one is our slope through two measured rates. No barrier of a metal precursor, or on a nitride, was checked. As a rough test of energies, one molecule's ligand exchanges in r²SCAN+rVV10 released this share of a whole cycle's measured heat, which includes the film's condensation: 72% for Al₂O₃. RPBE has no dispersion term, so can put a state that dispersion binds, as it does a large adsorbed molecule, far too high. The methods' agreement is therefore also counted without it."], "members": [{"member": "AlMe₂(OiPr) monomer", "note": "Its own record lists a doubt.", "r²SCAN+rVV10": -1.88, "HSE06-D3(BJ)": -1.87, "rev-vdW-DF2": -1.47, "RPBE": 0.29, "ωB97M-V": -1.73}, {"member": "AlMe₃ monomer", "note": "Its own record lists a doubt.", "r²SCAN+rVV10": -1.14, "HSE06-D3(BJ)": -1.16, "rev-vdW-DF2": -0.89, "RPBE": 0.0, "ωB97M-V": -0.98}], "agreement": {"margin": 0.03, "all methods but RPBE": {"on_each_member's_sign": {"agree": 2, "disagree": 0}, "on_each_pair's_order": {"agree": 1, "disagree": 0}}, "all methods": {"on_each_member's_sign": {"agree": 0, "disagree": 1, "too_close_to_tell": 1}, "on_each_pair's_order": {"agree": 0, "disagree": 1}}, "HSE06-D3(BJ) against r²SCAN+rVV10": {"on_each_member's_sign": {"agree": 2, "disagree": 0}, "on_each_pair's_order": {"agree": 1, "disagree": 0}, "mean_difference": -0.005, "mean_absolute_difference_as_percent_of_the_mean_size": 1.0, "mean_absolute_difference_in_changes_between_members_as_percent_of_their_mean_size": 4.1}, "rev-vdW-DF2 against r²SCAN+rVV10": {"on_each_member's_sign": {"agree": 2, "disagree": 0}, "on_each_pair's_order": {"agree": 1, "disagree": 0}, "mean_difference": 0.33, "mean_absolute_difference_as_percent_of_the_mean_size": 21.9, "mean_absolute_difference_in_changes_between_members_as_percent_of_their_mean_size": 21.6}, "ωB97M-V against r²SCAN+rVV10": {"on_each_member's_sign": {"agree": 2, "disagree": 0}, "on_each_pair's_order": {"agree": 1, "disagree": 0}, "mean_difference": 0.155, "mean_absolute_difference_as_percent_of_the_mean_size": 10.3, "mean_absolute_difference_in_changes_between_members_as_percent_of_their_mean_size": 1.4}, "RPBE against r²SCAN+rVV10": {"on_each_member's_sign": {"agree": 0, "disagree": 1, "too_close_to_tell": 1}, "on_each_pair's_order": {"agree": 0, "disagree": 1}, "mean_difference": 1.65, "mean_absolute_difference_as_percent_of_the_mean_size": 109.6, "mean_absolute_difference_in_changes_between_members_as_percent_of_their_mean_size": 139.2}}}, {"quantity": "the adsorption energy, in eV", "methods_and_checks": ["Plane-wave PAW DFT on slabs in the DFT code, with no zero-point terms. A learned potential proposed the structures, r²SCAN+rVV10 converged them, and any other method is a single point on those. This sort of step missed our check against measurements. Against 4 measured apparent activation energies, of silanes with silica's OH and of water with Al–CH₃, with zero-point terms added, r²SCAN+rVV10 was off by 0.27 eV on average (31% of their mean size), and too low in 2. On the same structures the error was 0.26 eV (30%) in HSE06-D3(BJ), 0.28 eV (33%) in rev-vdW-DF2, 0.48 eV (56%) in RPBE. Of 5 differences over 0.3 eV between those cases, r²SCAN+rVV10 had the right sign in 3, and was off by 0.45 eV (55%) on average. One reference was measured in supercritical CO₂, and one is our slope through two measured rates. No barrier of a metal precursor, or on a nitride, was checked. As a rough test of energies, one molecule's ligand exchanges in r²SCAN+rVV10 released this share of a whole cycle's measured heat, which includes the film's condensation: 72% for Al₂O₃. RPBE has no dispersion term, so can put a state that dispersion binds, as it does a large adsorbed molecule, far too high. The methods' agreement is therefore also counted without it."], "members": [{"member": "AlMe₂(OiPr) monomer", "note": "Its own record lists a doubt. In its adsorbed state a bond of the surface's own has already changed.", "r²SCAN+rVV10": -2.53, "HSE06-D3(BJ)": -2.54, "rev-vdW-DF2": -2.06, "RPBE": -0.45, "ωB97M-V": -2.57}, {"member": "AlMe₃ monomer", "note": "Its own record lists a doubt. In its adsorbed state a bond of the surface's own has already changed.", "r²SCAN+rVV10": -1.66, "HSE06-D3(BJ)": -1.69, "rev-vdW-DF2": -1.32, "RPBE": -0.23, "ωB97M-V": -1.63}], "agreement": {"margin": 0.03, "all methods but RPBE": {"on_each_member's_sign": {"agree": 2, "disagree": 0}, "on_each_pair's_order": {"agree": 1, "disagree": 0}}, "all methods": {"on_each_member's_sign": {"agree": 2, "disagree": 0}, "on_each_pair's_order": {"agree": 1, "disagree": 0}}, "HSE06-D3(BJ) against r²SCAN+rVV10": {"on_each_member's_sign": {"agree": 2, "disagree": 0}, "on_each_pair's_order": {"agree": 1, "disagree": 0}, "mean_difference": -0.02, "mean_absolute_difference_as_percent_of_the_mean_size": 1.0, "mean_absolute_difference_in_changes_between_members_as_percent_of_their_mean_size": 2.3}, "rev-vdW-DF2 against r²SCAN+rVV10": {"on_each_member's_sign": {"agree": 2, "disagree": 0}, "on_each_pair's_order": {"agree": 1, "disagree": 0}, "mean_difference": 0.405, "mean_absolute_difference_as_percent_of_the_mean_size": 19.3, "mean_absolute_difference_in_changes_between_members_as_percent_of_their_mean_size": 14.9}, "ωB97M-V against r²SCAN+rVV10": {"on_each_member's_sign": {"agree": 2, "disagree": 0}, "on_each_pair's_order": {"agree": 1, "disagree": 0}, "mean_difference": -0.005, "mean_absolute_difference_as_percent_of_the_mean_size": 1.7, "mean_absolute_difference_in_changes_between_members_as_percent_of_their_mean_size": 8.0}, "RPBE against r²SCAN+rVV10": {"on_each_member's_sign": {"agree": 2, "disagree": 0}, "on_each_pair's_order": {"agree": 1, "disagree": 0}, "mean_difference": 1.75, "mean_absolute_difference_as_percent_of_the_mean_size": 83.8, "mean_absolute_difference_in_changes_between_members_as_percent_of_their_mean_size": 74.7}}}, {"quantity": "the reaction energy, in eV", "methods_and_checks": ["Plane-wave PAW DFT on slabs in the DFT code, with no zero-point terms. A learned potential proposed the structures, r²SCAN+rVV10 converged them, and any other method is a single point on those. This sort of step missed our check against measurements. Against 4 measured apparent activation energies, of silanes with silica's OH and of water with Al–CH₃, with zero-point terms added, r²SCAN+rVV10 was off by 0.27 eV on average (31% of their mean size), and too low in 2. On the same structures the error was 0.26 eV (30%) in HSE06-D3(BJ), 0.28 eV (33%) in rev-vdW-DF2, 0.48 eV (56%) in RPBE. Of 5 differences over 0.3 eV between those cases, r²SCAN+rVV10 had the right sign in 3, and was off by 0.45 eV (55%) on average. One reference was measured in supercritical CO₂, and one is our slope through two measured rates. No barrier of a metal precursor, or on a nitride, was checked. As a rough test of energies, one molecule's ligand exchanges in r²SCAN+rVV10 released this share of a whole cycle's measured heat, which includes the film's condensation: 72% for Al₂O₃. RPBE has no dispersion term, so can put a state that dispersion binds, as it does a large adsorbed molecule, far too high. The methods' agreement is therefore also counted without it."], "members": [{"member": "AlMe₂(OiPr) monomer", "note": "Its own record lists a doubt. In RPBE another of its products lies lower.", "r²SCAN+rVV10": -4.07, "HSE06-D3(BJ)": -4.03, "rev-vdW-DF2": -3.6, "RPBE": -2.32, "ωB97M-V": -4.11}, {"member": "AlMe₃ monomer", "note": "Its own record lists a doubt.", "r²SCAN+rVV10": -3.28, "HSE06-D3(BJ)": -3.26, "rev-vdW-DF2": -2.96, "RPBE": -2.36, "ωB97M-V": -3.28}], "agreement": {"margin": 0.03, "all methods but RPBE": {"on_each_member's_sign": {"agree": 2, "disagree": 0}, "on_each_pair's_order": {"agree": 1, "disagree": 0}}, "all methods": {"on_each_member's_sign": {"agree": 2, "disagree": 0}, "on_each_pair's_order": {"agree": 0, "disagree": 1}}, "HSE06-D3(BJ) against r²SCAN+rVV10": {"on_each_member's_sign": {"agree": 2, "disagree": 0}, "on_each_pair's_order": {"agree": 1, "disagree": 0}, "mean_difference": 0.03, "mean_absolute_difference_as_percent_of_the_mean_size": 0.8, "mean_absolute_difference_in_changes_between_members_as_percent_of_their_mean_size": 2.5}, "rev-vdW-DF2 against r²SCAN+rVV10": {"on_each_member's_sign": {"agree": 2, "disagree": 0}, "on_each_pair's_order": {"agree": 1, "disagree": 0}, "mean_difference": 0.395, "mean_absolute_difference_as_percent_of_the_mean_size": 10.7, "mean_absolute_difference_in_changes_between_members_as_percent_of_their_mean_size": 19.0}, "ωB97M-V against r²SCAN+rVV10": {"on_each_member's_sign": {"agree": 2, "disagree": 0}, "on_each_pair's_order": {"agree": 1, "disagree": 0}, "mean_difference": -0.02, "mean_absolute_difference_as_percent_of_the_mean_size": 0.5, "mean_absolute_difference_in_changes_between_members_as_percent_of_their_mean_size": 5.1}, "RPBE against r²SCAN+rVV10": {"on_each_member's_sign": {"agree": 2, "disagree": 0}, "on_each_pair's_order": {"agree": 0, "disagree": 1}, "mean_difference": 1.34, "mean_absolute_difference_as_percent_of_the_mean_size": 36.3, "mean_absolute_difference_in_changes_between_members_as_percent_of_their_mean_size": 105.1}}}]}